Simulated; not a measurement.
{"material": "ZrO2 with Ca on 3.12% of the cation sites and compensating vacancies on 1.56% of the O sites, as a (001) film at +2% biaxial strain", "series": ["Fluorite oxides with 1 Ca on cation sites and 1 anion vacancy, in a cell of 32 formula units, as a (001) film at +2% strain: the host changes", "ZrO2 with 1 X on cation sites and 1 anion vacancy, in a cell of 32 formula units, as a (001) film at +2% strain: the element X changes", "ZrO2 with 1 Ca on cation sites and 1 anion vacancy, in a cell of 32 formula units, as a (001) film: the strain changes", "ZrO2 with n Ca on cation sites and n anion vacancies, in a cell of 32 formula units, as a (001) film at +2% strain: the number n changes"], "method": "Plane-wave PAW DFT in our DFT code, with static nuclei, in a neutral periodic cell of 32 formula units, Zr31CaO63. Structures were searched with the learned potential PET-MAD, which also proposed the steps, and relaxed on r²SCAN+rVV10's forces at the k-point (¼, ¼, ¼). Values in r²SCAN, PBEsol and LDA are each relaxed again in that functional, on its own lattice, and HSE06's are single points on the r²SCAN+rVV10 structures. Energies, gaps and charges are taken on four k-points that include Γ, after a search for lower electronic states, which also tries spin in the main method, and in the others if the gap is narrow. A gap is between the last filled and the first empty level there, a defect's included. The smooth cutoff is centred at 570 eV, or 510 eV in HSE06. The film is a bulk cell with no surfaces, whose plane is held at this strain from the same composition's stress-free polar phase (positive is tensile). It can stretch and shear out of that plane. The polar phase's long axis is a, its polar and spacer layers alternate along b, and its polar axis is c. Space groups are those of the pure oxides. Each phase was tested for a plateau by relaxing its atoms further, towards 0.001 eV/Å, and then its cell if they moved, and any fall of over 0.5 meV per formula unit was kept. The cations are in one fixed quasi-random arrangement. Coordinations are Hoppe's effective ones, with their weighted bond lengths. PET-MAD tried each compensating vacancy or guest anion on each site in turn, separately in each stress-free phase. The search for the tetragonal phase leans against forms in which Hf and Zr lose their eighth bond, and of two searches for a sevenfold phase, one that keeps it whole is preferred to one that half collapses. Each rival phase is clamped to the same plane, in the lowest of the orientations that fit it best. The polar phase has the film's named orientation, and is listed again in its own lowest one, which is the fair match for its rivals. Lattices are in the first one's axes. The orientations that are tried follow the pure phase's shape and symmetry, so with dopants or vacancies an untried one can lie lower. The other methods keep the main one's orientations, which needn't be their lowest, as the functionals differ in how far they favour a denser one. A phase that wasn't found may last in an orientation that fits less well. Two cells' levels are lined up by the mean electrostatic potential at their O atoms. There is no vibrational, surface or interface energy.", "known_errors": ["The checks against measurements give mean differences, for r²SCAN+rVV10 unless another method is named. Our marks were set beforehand. A value's is in brackets, and changes between compositions or stresses have to be within 50% of their size, with 80% going the right way.", "The polar phase's lattice constants, against measured ones of HfO2 with Ce, Y or Zr and of ZrO2: 0.6% off on 16 values (mark 1%). This met our marks.", "The HSE06 gap, against a film of Hf0.5Zr0.5O2: 6% too high on 1 value (mark 10%). This met our marks.", "The tetragonal phase's energy over the monoclinic's at 0 K, against the heats of that change in hot HfO2 and ZrO2: 28% too high on 2 values (mark 30%); the change is 98% off. This missed our marks.", "Whether the dopants with which one lab found a high remanent polarisation (Y, La, Sr, Ba, Nd, Sm and Er) favour polar over monoclinic HfO2, at 6.25%, more than those with a low one (Al, Ga, In, Mg, Co and Ni): 42 of 42 pairs go the right way. This met our marks. The order within either group wasn't tested.", "Which way HfO2's phases move with more Y, Sr, Ba, Mg or Ce, against experiment: 5 of 6 go the right way. This met our marks. The wrong one is Mg's.", "Other dopants weren't checked, nor the effects of vacancies or strain.", "VASP's r²SCAN+rVV10 differs by 6% on 23 energies (of 36 meV per formula unit on average).", "In undoped crystals, on 33 energies (of 47 meV per formula unit on average), the differences from the RPA are 6% for r²SCAN+rVV10, 33% for r²SCAN, 13% for PBEsol, 35% for LDA and 50% for HSE06.", "A doped cell's stress-free phases are searched twice, the second time harder. So a lower form may remain.", "Another quasi-random arrangement of the dopants changed 84 energies between phases by 24% on average, and 28 meV per formula unit at most."], "energy_over_the_polar_phase_meV_per_formula_unit": {"monoclinic (P2₁/c)": {"r²SCAN+rVV10": -59.0, "r²SCAN": -74.8, "PBEsol": -76.5, "LDA": -65.1, "HSE06": -93.0, "methods_agree_on_the_sign": "yes"}, "antipolar orthorhombic (Pbca)": {"r²SCAN+rVV10": -22.8, "r²SCAN": -16.9, "PBEsol": -20.2, "LDA": -23.8, "HSE06": -14.0, "methods_agree_on_the_sign": "yes"}, "best-oriented polar": {"r²SCAN+rVV10": -14.4, "r²SCAN": -14.2, "PBEsol": -13.4, "LDA": -13.2, "HSE06": -15.1, "methods_agree_on_the_sign": "yes"}}, "lowest_of_these": {"r²SCAN+rVV10": "monoclinic", "r²SCAN": "monoclinic", "PBEsol": "monoclinic", "LDA": "monoclinic", "HSE06": "monoclinic"}, "changes": {"from": "ZrO2 with Ca on 3.12% of the cation sites and compensating vacancies on 1.56% of the O sites, as a (001) film at 0% biaxial strain", "the monoclinic (P2₁/c) phase's energy over that of the polar phase in the film's named orientation, in meV per formula unit": {"r²SCAN+rVV10": -34.9, "r²SCAN": -37.3, "PBEsol": -35.8, "LDA": -36.4, "HSE06": -45.3, "methods_agree_on_the_sign": "yes"}, "the antipolar orthorhombic (Pbca) phase's energy over that of the polar phase in the film's named orientation, in meV per formula unit": {"r²SCAN+rVV10": -12.2, "r²SCAN": -9.7, "PBEsol": -12.0, "LDA": -13.9, "HSE06": -9.4, "methods_agree_on_the_sign": "yes"}, "the best-oriented polar phase's energy over that of the polar phase in the film's named orientation, in meV per formula unit": {"r²SCAN+rVV10": -14.4, "r²SCAN": -14.2, "PBEsol": -13.4, "LDA": -13.2, "HSE06": -15.1, "methods_agree_on_the_sign": "yes"}, "the polar phase's gap, in eV": {"r²SCAN+rVV10": -0.03, "r²SCAN": -0.02, "PBEsol": -0.02, "LDA": -0.05, "HSE06": -0.04, "methods_agree_on_the_sign": "too close to tell"}, "the polar phase's last filled and first empty levels, in eV": {"HSE06": [-0.03, -0.06]}}, "phases": {"polar orthorhombic (Pca2₁)": {"search": "PET-MAD relaxed 17 starts, of which 17 kept this phase, and r²SCAN+rVV10 refined 1.", "r²SCAN+rVV10": {"a_b_c_A": [5.378, 5.166, 5.043], "volume_per_cation_site_A3": 35.03, "by_element": {"Ca": {"coordination": 5.9, "bond_A": 2.323, "bader_charge_e": 1.59}, "Zr": {"coordination": 6.5, "bond_A": 2.153, "bader_charge_e": 2.69}, "O": {"coordination": 3.3, "bond_A": 2.156, "bader_charge_e": -1.35}}, "mean_anion_shifts_from_fluorite_A": {"tetragonal_along_a": 0.372, "polar_along_c": 0.252, "antipolar_along_c": 0.253}, "mean_stress_in_the_plane_GPa": 7.7, "rms_shift_from_the_pure_phase_A": 0.1}, "r²SCAN": {"a_b_c_A": [5.394, 5.177, 5.06]}, "PBEsol": {"a_b_c_A": [5.364, 5.156, 5.029]}, "LDA": {"a_b_c_A": [5.318, 5.12, 4.983]}, "gap_eV": {"r²SCAN+rVV10": 3.85, "r²SCAN": 3.93, "PBEsol": 3.47, "LDA": 3.41, "HSE06": 4.98}, "lowest_sites_found": [{"what": "anion vacancy", "bonded_sites": ["Ca", "Zr", "Zr"], "nearest_dopant_A": 2.1}]}, "monoclinic (P2₁/c)": {"search": "PET-MAD relaxed 21 starts, of which 21 kept this phase, and r²SCAN+rVV10 refined 1.", "r²SCAN+rVV10": {"a_b_c_A": [5.378, 5.166, 5.165], "angles_deg": [90.1, 99.6, 90.0], "volume_per_cation_site_A3": 35.38, "by_element": {"Ca": {"coordination": 5.9, "bond_A": 2.273, "bader_charge_e": 1.57}, "Zr": {"coordination": 6.6, "bond_A": 2.137, "bader_charge_e": 2.68}, "O": {"coordination": 3.4, "bond_A": 2.142, "bader_charge_e": -1.34}}, "mean_stress_in_the_plane_GPa": -0.1}, "r²SCAN": {"a_b_c_A": [5.394, 5.177, 5.177], "angles_deg": [90.0, 99.6, 90.0]}, "PBEsol": {"a_b_c_A": [5.364, 5.156, 5.158], "angles_deg": [90.0, 99.9, 90.0]}, "LDA": {"a_b_c_A": [5.318, 5.12, 5.12], "angles_deg": [90.0, 100.0, 90.0]}, "gap_eV": {"r²SCAN+rVV10": 4.1, "r²SCAN": 4.17, "PBEsol": 3.66, "LDA": 3.61, "HSE06": 5.21}, "last_filled_and_first_empty_levels'_shifts_from_the_polar_phase_eV": {"HSE06": [0.04, 0.27]}, "lowest_sites_found": [{"what": "anion vacancy", "bonded_sites": ["Ca", "Zr", "Zr"], "nearest_dopant_A": 2.1}]}, "antipolar orthorhombic (Pbca)": {"search": "PET-MAD relaxed 18 starts, of which 18 kept this phase, and r²SCAN+rVV10 refined 1.", "r²SCAN+rVV10": {"a_b_c_A": [5.378, 5.166, 4.963], "angles_deg": [90.0, 89.8, 90.0], "volume_per_cation_site_A3": 34.48, "by_element": {"Ca": {"coordination": 6.0, "bond_A": 2.328, "bader_charge_e": 1.59}, "Zr": {"coordination": 6.7, "bond_A": 2.157, "bader_charge_e": 2.69}, "O": {"coordination": 3.4, "bond_A": 2.157, "bader_charge_e": -1.35}}, "mean_stress_in_the_plane_GPa": 6.3}, "r²SCAN": {"a_b_c_A": [5.394, 5.177, 4.978], "angles_deg": [90.0, 89.7, 90.0]}, "PBEsol": {"a_b_c_A": [5.364, 5.156, 4.952], "angles_deg": [90.0, 89.8, 90.0]}, "LDA": {"a_b_c_A": [5.318, 5.12, 4.913], "angles_deg": [90.0, 89.8, 90.0]}, "gap_eV": {"r²SCAN+rVV10": 4.18, "r²SCAN": 4.21, "PBEsol": 3.68, "LDA": 3.64, "HSE06": 5.3}, "last_filled_and_first_empty_levels'_shifts_from_the_polar_phase_eV": {"HSE06": [-0.1, 0.22]}, "lowest_sites_found": [{"what": "anion vacancy", "bonded_sites": ["Ca", "Zr", "Zr"], "nearest_dopant_A": 2.0}]}, "tetragonal (P4₂/nmc)": {"search": "PET-MAD relaxed 1 start, of which 0 kept this phase, and r²SCAN+rVV10 refined 1.", "not_found": "In r²SCAN+rVV10 it relaxed to a structure nearer to the monoclinic phase. It ended 0.09 Å rms from the pure monoclinic phase, with 0 atoms over 0.7 Å from its sites, and 11% of the way to the tetragonal phase. That end lies at -55.2 meV per formula unit from the polar phase."}, "best-oriented polar": {"search": "PET-MAD relaxed 18 starts, of which 18 kept this phase, and r²SCAN+rVV10 refined 2.", "r²SCAN+rVV10": {"a_b_c_A": [5.378, 5.166, 5.007], "angles_deg": [89.9, 89.9, 90.0], "volume_per_cation_site_A3": 34.78, "by_element": {"Ca": {"coordination": 5.9, "bond_A": 2.317, "bader_charge_e": 1.58}, "Zr": {"coordination": 6.5, "bond_A": 2.15, "bader_charge_e": 2.69}, "O": {"coordination": 3.3, "bond_A": 2.152, "bader_charge_e": -1.35}}, "mean_stress_in_the_plane_GPa": 5.5}, "r²SCAN": {"a_b_c_A": [5.394, 5.177, 5.022], "angles_deg": [89.9, 89.9, 90.0]}, "PBEsol": {"a_b_c_A": [5.364, 5.156, 4.994], "angles_deg": [89.9, 89.9, 90.0]}, "LDA": {"a_b_c_A": [5.318, 5.12, 4.953], "angles_deg": [89.9, 89.9, 90.0]}, "gap_eV": {"r²SCAN+rVV10": 3.91, "r²SCAN": 3.98, "PBEsol": 3.53, "LDA": 3.49, "HSE06": 5.05}, "last_filled_and_first_empty_levels'_shifts_from_the_polar_phase_eV": {"HSE06": [-0.02, 0.05]}}, "non-polar orthorhombic (Pbcn)": {"not_found": "It wasn't found without stress, so it wasn't tried as a film."}}, "r²SCAN+rVV10_structure_of_the_polar_phase": {"cell_A": [[10.757, 0.0, 0.0], [0.0, 10.332, 0.0], [0.008, 0.008, 10.086]], "fractional_positions": {"Ca": "0.0132 0.0109 0.0056", "Zr": "0.0156 0.0077 0.4998; 0.9860 0.2413 0.2479; 0.9872 0.2425 0.7522; 0.0159 0.5097 0.0043; 0.0177 0.5023 0.4956; 0.9865 0.7428 0.2520; 0.9914 0.7318 0.7313; 0.2329 0.0078 0.2502; 0.2337 0.0078 0.7523; 0.2627 0.2405 0.9977; 0.2651 0.2407 0.5000; 0.2369 0.5083 0.2488; 0.2356 0.5055 0.7521; 0.2660 0.7461 0.0005; 0.2686 0.7452 0.5003; 0.5151 0.0100 0.9990; 0.5167 0.0092 0.4986; 0.4834 0.2429 0.2495; 0.4854 0.2421 0.7484; 0.5102 0.5039 0.0016; 0.5152 0.5069 0.5020; 0.4846 0.7432 0.2510; 0.4854 0.7440 0.7497; 0.7380 0.0125 0.2449; 0.7375 0.0105 0.7465; 0.7648 0.2441 0.0003; 0.7671 0.2432 0.5004; 0.7354 0.5048 0.2537; 0.7357 0.5083 0.7531; 0.7470 0.7389 0.0102; 0.7635 0.7446 0.5007", "O": "0.1410 0.1476 0.1306; 0.1111 0.1412 0.3765; 0.1392 0.1374 0.6228; 0.1223 0.1555 0.8703; 0.0679 0.4104 0.1777; 0.1835 0.4056 0.4253; 0.0700 0.4066 0.6741; 0.1840 0.4128 0.9299; 0.1396 0.6426 0.1238; 0.1122 0.6393 0.3745; 0.1394 0.6406 0.6230; 0.1045 0.6427 0.8730; 0.0765 0.9017 0.1938; 0.1857 0.9098 0.4348; 0.0654 0.9068 0.6815; 0.1821 0.8995 0.9198; 0.3889 0.1088 0.1236; 0.3623 0.1104 0.3747; 0.3905 0.1102 0.6238; 0.3643 0.1068 0.8745; 0.3201 0.3456 0.1756; 0.4331 0.3434 0.4278; 0.3187 0.3434 0.6770; 0.4317 0.3423 0.9244; 0.3890 0.6094 0.1263; 0.3617 0.6106 0.3753; 0.3901 0.6097 0.6256; 0.3581 0.6119 0.8750; 0.3237 0.8456 0.1754; 0.4339 0.8450 0.4253; 0.3207 0.8438 0.6763; 0.4372 0.8441 0.9260; 0.6353 0.1420 0.1227; 0.6132 0.1401 0.3721; 0.6390 0.1425 0.6226; 0.6107 0.1404 0.8731; 0.5682 0.4053 0.1766; 0.6820 0.4063 0.4276; 0.5700 0.4089 0.6795; 0.6835 0.4127 0.9290; 0.6338 0.6379 0.1316; 0.6100 0.6415 0.3795; 0.6414 0.6418 0.6296; 0.6054 0.6397 0.8797; 0.5775 0.9008 0.1685; 0.6846 0.9062 0.4213; 0.5717 0.9067 0.6731; 0.6952 0.9076 0.9223; 0.8781 0.1208 0.1297; 0.8635 0.1074 0.3768; 0.8904 0.1116 0.6243; 0.8571 0.1193 0.8699; 0.8199 0.3496 0.1748; 0.9316 0.3432 0.4236; 0.8177 0.3465 0.6745; 0.9294 0.3546 0.9214; 0.8847 0.6121 0.1223; 0.8591 0.6114 0.3742; 0.8898 0.6035 0.6215; 0.8592 0.6453 0.8720; 0.8306 0.8528 0.1582; 0.9333 0.8400 0.4299; 0.8246 0.8453 0.6778"}}, "run_times": ["one phase's search with PET-MAD, and its r²SCAN+rVV10 relaxations in our DFT code, 10 runs (95 atoms): 512 to 3,017 s each on 4 vCPUs (AMD EPYC).", "tighter r²SCAN+rVV10 relaxations of the phases in our DFT code, 5 runs (95 atoms): 57 to 175 s each on 8 vCPUs (AMD EPYC, Intel Xeon).", "one phase's r²SCAN+rVV10 relaxations in our DFT code as a clamped film, with starts and steps from PET-MAD, 5 runs (95 atoms): 188 to 266 s each on 4 vCPUs (AMD EPYC).", "r²SCAN+rVV10 single points in our DFT code, with a search for lower electronic states and Bader charges (95 atoms): 873 s on 8 vCPUs (AMD EPYC).", "the phases, bands and saddle relaxed again in r²SCAN, in our DFT code, with steps from PET-MAD (95 atoms): 5,148 s on 8 vCPUs (Intel Xeon).", "tighter r²SCAN relaxations of the phases in our DFT code (95 atoms): 261 s on 8 vCPUs (Intel Xeon).", "r²SCAN single points in our DFT code, with a search for lower electronic states (95 atoms): 805 s on 8 vCPUs (Intel Xeon).", "the phases, bands and saddle relaxed again in PBEsol, in our DFT code, with steps from PET-MAD (95 atoms): 4,499 s on 8 vCPUs (Intel Xeon).", "tighter PBEsol relaxations of the phases in our DFT code (95 atoms): 171 s on 8 vCPUs (AMD EPYC).", "PBEsol single points in our DFT code, with a search for lower electronic states (95 atoms): 123 s on 8 vCPUs (AMD EPYC).", "the phases, bands and saddle relaxed again in LDA, in our DFT code, with steps from PET-MAD (95 atoms): 5,231 s on 8 vCPUs (Intel Xeon).", "tighter LDA relaxations of the phases in our DFT code (95 atoms): 103 s on 8 vCPUs (AMD EPYC).", "LDA single points in our DFT code, with a search for lower electronic states (95 atoms): 171 s on 8 vCPUs (Intel Xeon).", "HSE06 single points in our DFT code, with a search for lower electronic states (95 atoms): 2,153 s on 16 vCPUs (Intel Xeon).", "HSE06 single points in our DFT code, with a search for lower electronic states, 2 runs (95 atoms): 13 to 49 s each on one H100."]}